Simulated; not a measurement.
{"formula": "HoIr", "space_group": "Pm-3m", "property": "relaxed structure and formation energy", "method": {"name": "r²SCAN", "program": "our DFT code", "known_error": "On compounds of trivalent lanthanides with 4f in the core in our tests, it missed measured volumes by 1.5% and five formation enthalpies by 0.1 eV per atom on average. Its competing phases and elements may have used one too. Put on one zero, their energies agreed within 0.13 meV per atom in nine of ten, but about one magnetic run in fifty ended in another state."}, "notes": ["A learned potential took the relaxation's first steps, and DFT finished it. No distortion of lower symmetry was looked for, except any that an order of spins or orbitals brings, so the crystal may be unstable against one.", "The values with spin–orbit coupling rest on a further run, with no atom moved and the spins started along c. All the others leave it out. In our tests on six compounds, our DFT code and VASP differed by 0.01 eV per atom on average in the coupling's effect on the formation energy. The coupling's change in the states at the Fermi level is from a coarse mesh of k-points, which in our tests left it up to 0.06 per eV per atom off.", "The hull is built from a list of measured and predicted phases of these elements, in the same method. Most of those were relaxed by a learned potential and then loosely by DFT, which in a few left the potential's cell as it was.", "The states at the Fermi level are averaged over about 0.1 eV.", "Our list of phases has no other structure of this formula, so none was compared.", "Ho is calculated as trivalent, with its 4f electrons held in the core, so their moment and levels are left out. Its PAW file is pslibrary's, regenerated with an added f projector that was set by agreement with VASP.", "Its values with spin–orbit coupling are our DFT code's without it, plus the changes that VASP finds in r²SCAN, since our DFT code can't add it with our PAW files that hold 4f electrons in the core."], "caution": "Some of these results are doubtful; see the notes after them.", "values": {"formation_energy_eV_per_atom": -0.963, "energy_above_hull_meV_per_atom": 0, "band_gap_eV": 0.0, "states_at_fermi_level_per_eV_per_atom": 0.27, "unenhanced_sommerfeld_coefficient_mJ_per_K2_per_mol_of_atoms": 0.63, "density_g_per_cm3": 15.27, "volume_Å3_per_atom": 19.42, "magnetic_order_without_4f_moments": "antiferromagnetic", "kind_of_order_is_decided_in_this_method": false, "net_moment_without_4f_moments_μB_per_formula_unit": 0.0, "formation_energy_with_spin_orbit_eV_per_atom": -0.974, "band_gap_with_spin_orbit_eV": 0.0, "states_at_fermi_level_with_spin_orbit_per_eV_per_atom": 0.3, "dimensions_of_bonding": 3, "is_polar": false, "nearest_neighbours_Å": {"Ho–Ir": 2.93}, "neighbours": {"Ho": "8 Ir at 2.93 Å and 6 Ho at 3.39 Å", "Ir": "8 Ho at 2.93 Å and 6 Ir at 3.39 Å"}, "lowest_mixture_of_other_formulas": [{"formula": "Ho4Ir3", "space_group": "R-3m", "share_of_atoms": 0.7, "formation_energy_eV_per_atom": -0.953, "structure_is_from": "Alexandria"}, {"formula": "HoIr2", "space_group": "Fd-3m", "share_of_atoms": 0.3, "formation_energy_eV_per_atom": -0.913, "structure_is_from": "the Materials Project"}], "energy_above_that_mixture_meV_per_atom": -22}, "measured": ["Measured at an unlisted temperature: a = 3.383 Å (Acta Crystallographica 18, 837, 1965; COD 2310186). The relaxed volume is 0.4% larger.", "Measured: formation enthalpy -161 kJ/mol (298 K, high temperature calorimetry).", "Measured: formation enthalpy -161 kJ/mol, or -0.836 eV/atom (298 K, high temperature calorimetry).", "Measured: volume 19.36 Å³/atom (diffraction)."], "structure": {"cell": {"a": 3.387}, "sites": [["Ho", "1a", 0, 0, 0], ["Ir", "1b", 0.5, 0.5, 0.5]], "relaxed_in": "r²SCAN", "before_relaxation": {"source": "a measured one from the Crystallography Open Database", "space_group": "Pm-3m", "cell": {"a": 3.383}, "sites": [["Ho", "1a", 0, 0, 0], ["Ir", "1b", 0.5, 0.5, 0.5]]}}, "notes_on_the_results": {"notes": ["The formation energy is relative to hcp Ho (with weak ferromagnetic 5d moments in r²SCAN; another order or stacking of that metal may lie slightly lower) and fcc Ir.", "The relaxed crystal is itself among the listed phases, one from the Materials Project, and the Materials Project or the COD lists a sample in its space group.", "Formation energies here have false steps from one lanthanide to the next. The energy above the hull mostly cancels these steps. These calculations overstate the lanthanides' contraction. In our r²SCAN tests against measured cells, insulators' volumes were typically 2% too large with Pr or Nd and 1 to 2% too small with Dy to Tm, against 0.5% too large with Y, La or Lu.", "The magnetic order is undecided, since the lowest states are too close to rank with confidence. DFT often gives a metal weak moments, outside its 4f shells, that the real one lacks, so this one's may not be real.", "In its magnetic order, a distortion strains the crystal by up to 1.0%, which is averaged out in the structure that is given.", "It has no gap, as the valence and conduction bands overlap, by at least 0.43 eV.", "In VASP's r²SCAN it has no gap with spin–orbit coupling, as the valence and conduction bands overlap by at least 0.39 eV. Without it there is none, as they overlap by at least 0.43 eV. The two overlaps come from different k-points, so a change in them needn't all be the coupling's."]}, "run_times": {"relaxation_and_ground_state": ["Our DFT code, r²SCAN single point, 9 runs: from 3 s (2 atoms, 256 k-points, spin-polarised) to 8 s (4 atoms, 1,024 k-points, spin-polarised, light settings) on 4 vCPUs (AMD EPYC), summing to 47 s.", "Our DFT code, r²SCAN relaxation, 4 runs (spin-polarised): from 7 s (2 atoms, 2,916 k-points, 4 steps) to 14 s (4 atoms, 486 k-points, 9 steps) on 4 vCPUs (AMD EPYC), summing to 41 s.", "Our DFT code, r²SCAN relaxation (4 atoms, 2,744 k-points, spin-polarised, 5 steps): 16 s on 16 vCPUs (AMD EPYC).", "Our DFT code, r²SCAN single point with band energies, 2 runs (4 atoms, 2,744 k-points, spin-polarised): 9 s (bands at 270 k-points) and 14 s (bands at 812 k-points) on 16 vCPUs (AMD EPYC).", "Our DFT code, r²SCAN single point with band energies, 2 runs (4 atoms, 2,744 k-points, spin-polarised): 16 s (bands at 58 k-points) and 17 s (bands at 40 k-points) on 4 vCPUs (AMD EPYC)."]}}